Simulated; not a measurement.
{"material": "amorphous Al₀.₆Hf₀.₄O₁.₂₄N₀.₃₁ on GaN", "family": "amorphous insulators on GaN and silicon carbide", "design": {"channel": "GaN", "host": "Al", "guest": "Hf", "share": 0.4, "nitrogen": 0.2}, "what": "one cell of amorphous Al₀.₆Hf₀.₄O₁.₂₄N₀.₃₁", "formula": "Al27Hf18N13O57", "method": "Quenched from the melt with the learned potential PET-MAD, which also gave the vibrations, and relaxed with its cell in r²SCAN (our DFT code). The gap with vibrations is from one snapshot, so its difference from the gap at rest is noisy. A gap is at Γ. It passes over one filled level for every 20 anions, and up to as many empty ones that are spread over fewer than ten atoms. The optical permittivity is from r²SCAN in VASP.", "check_against_measurements": {"summary": "Barriers for holes were compared with 18 photoemission values from three groups, mostly of simple oxides on GaN. A change of insulator within one group's values was 0.63 eV off, against 1.03 eV for predicting no change, but among the metal oxides alone it was hardly better than predicting no change. Barriers for electrons failed the same check (1.6 eV off, no better than no change), and oxynitrides, the interface's own dipole and the other properties are unchecked.", "properties": {"barrier for holes": {"bar": "missed, with an error in a change of 0.63 eV, where 0.5 was allowed and predicting no change gives 1.03", "least_change_taken_as_resolved": "0.65 eV"}}, "failed": {"barrier for electrons": "an error in a change of 1.63 eV, against a bar of 0.50 and 1.60 for predicting no change"}}, "known_limit": "Against 12 measured cases on GaN and SiC, ten of this method's conduction edges were within about 0.8 eV, as often high as low. MgO's was about 3 eV too low, and that of an oxide of Al and Ti 1.5 eV too high. So a change in the barrier for electrons between insulators was no better than predicting none.", "caveats": ["By our own rule, a cell is partly crystallised if its cations' strongest Bragg peak is over half a perfect crystal's. Glassy ones have 0.15 to 0.4 of it, and some lie between.", "The hybrid's gaps of these glasses can miss those of real films by about 2 eV either way. Silica's is 9.9 eV against a measured 8.9 (Afanas'ev and Stesmans, 2000), and MgO's barriers on GaN are 2.3 eV for holes and 0.1 for electrons, against a measured 1.2 and 2.8 (Supardan and colleagues, 2019)."], "quench_ps": 13.8, "partly_crystallised": false, "density_g_cm3": 5.811, "optical_permittivity_zz": 3.663, "gap_ev": {"r2scan": 3.959, "hse06": 4.873, "dielectric_dependent_pbe0": 5.815, "dielectric_dependent_pbe0_with_vibrations": 5.571}, "cations": {"Al": {"anions_around": 4.37, "median_bond_angstrom": 1.819}, "Hf": {"anions_around": 6.222, "median_bond_angstrom": 2.13}}, "largest_force_left_ev_angstrom": 0.026, "structure_from_learned_potential": {"lattice_angstrom": [[11.302, 0.0, 0.0], [0.0, 11.302, 0.0], [0.0, 0.0, 11.302]], "sites_fractional": [["N", 0.1927, 0.9067, 0.0524], ["Al", 0.6232, 0.8261, 0.295], ["N", 0.7671, 0.5623, 0.0334], ["O", 0.5047, 0.1692, 0.8586], ["Al", 0.2774, 0.5371, 0.1313], ["O", 0.2557, 0.1876, 0.019], ["Hf", 0.0555, 0.799, 0.0438], ["Hf", 0.0266, 0.3788, 0.7273], ["Hf", 0.384, 0.4403, 0.6726], ["O", 0.5142, 0.5085, 0.5777], ["O", 0.7381, 0.806, 0.9162], ["Al", 0.8036, 0.8227, 0.5658], ["O", 0.8858, 0.2696, 0.7666], ["Hf", 0.3423, 0.8172, 0.0568], ["O", 0.0401, 0.6141, 0.0571], ["Hf", 0.5941, 0.2409, 0.2445], ["Al", 0.0415, 0.0765, 0.2841], ["Al", 0.2861, 0.1547, 0.3128], ["N", 0.7719, 0.1722, 0.2603], ["Hf", 0.3827, 0.8741, 0.3995], ["N", 0.7381, 0.8386, 0.1708], ["N", 0.9235, 0.9112, 0.0336], ["O", 0.866, 0.6229, 0.2747], ["O", 0.9567, 0.5382, 0.7997], ["O", 0.3685, 0.0613, 0.4144], ["Hf", 0.5431, 0.6794, 0.5703], ["O", 0.8469, 0.3263, 0.016], ["O", 0.9615, 0.4429, 0.1702], ["Hf", 0.879, 0.8081, 0.2973], ["O", 0.6957, 0.1461, 0.7263], ["O", 0.4628, 0.3019, 0.3714], ["Hf", 0.0689, 0.2215, 0.5007], ["N", 0.1764, 0.5574, 0.2669], ["O", 0.9095, 0.9875, 0.2803], ["O", 0.0499, 0.7592, 0.2373], ["O", 0.1844, 0.07, 0.2243], ["O", 0.0232, 0.7759, 0.8668], ["Al", 0.7451, 0.5509, 0.1994], ["Hf", 0.77, 0.0691, 0.4129], ["N", 0.9841, 0.1379, 0.1057], ["O", 0.2749, 0.4944, 0.5113], ["Al", 0.4644, 0.1747, 0.4862], ["Al", 0.0872, 0.8978, 0.5041], ["O", 0.4165, 0.1511, 0.2027], ["Al", 0.6629, 0.1785, 0.875], ["Al", 0.9836, 0.6846, 0.7447], ["Hf", 0.9062, 0.2763, 0.1952], ["O", 0.562, 0.9494, 0.8033], ["O", 0.1372, 0.9325, 0.6556], ["O", 0.013, 0.3791, 0.5526], ["O", 0.3377, 0.3006, 0.824], ["Al", 0.1977, 0.719, 0.3072], ["O", 0.8728, 0.7867, 0.705], ["O", 0.7111, 0.702, 0.5518], ["Al", 0.6877, 0.7215, 0.0535], ["Al", 0.1536, 0.0694, 0.0583], ["O", 0.1056, 0.1938, 0.6778], ["O", 0.279, 0.4111, 0.0368], ["O", 0.2308, 0.2504, 0.4389], ["O", 0.51, 0.9283, 0.2568], ["Al", 0.709, 0.4067, 0.0264], ["Al", 0.2166, 0.3153, 0.9296], ["O", 0.5588, 0.7003, 0.7553], ["Al", 0.0213, 0.5796, 0.2174], ["Al", 0.4109, 0.9768, 0.8603], ["N", 0.5178, 0.7371, 0.3928], ["N", 0.059, 0.3408, 0.9124], ["O", 0.4347, 0.9717, 0.0154], ["O", 0.4655, 0.4744, 0.8388], ["Hf", 0.3095, 0.4098, 0.3625], ["O", 0.078, 0.0399, 0.438], ["Hf", 0.8013, 0.0234, 0.1204], ["O", 0.608, 0.1416, 0.4147], ["Al", 0.3461, 0.2756, 0.1132], ["Al", 0.5992, 0.8079, 0.8537], ["N", 0.3469, 0.8258, 0.8438], ["O", 0.6963, 0.3956, 0.1927], ["O", 0.4026, 0.5123, 0.2361], ["O", 0.308, 0.6421, 0.0135], ["O", 0.098, 0.6855, 0.6415], ["Al", 0.6141, 0.0229, 0.674], ["O", 0.7332, 0.9629, 0.598], ["Al", 0.4927, 0.03, 0.1432], ["Al", 0.147, 0.0608, 0.7508], ["O", 0.6449, 0.3317, 0.908], ["Al", 0.482, 0.3313, 0.9125], ["N", 0.3405, 0.7596, 0.2317], ["Al", 0.4035, 0.1783, 0.7291], ["O", 0.6244, 0.1021, 0.1179], ["O", 0.9397, 0.8346, 0.4751], ["O", 0.6147, 0.6451, 0.1984], ["O", 0.0992, 0.0798, 0.9003], ["Al", 0.467, 0.6512, 0.2652], ["O", 0.7343, 0.8863, 0.3934], ["O", 0.3078, 0.0604, 0.7727], ["Hf", 0.948, 0.4839, 0.9816], ["O", 0.4238, 0.8428, 0.579], ["O", 0.4914, 0.3193, 0.0717], ["O", 0.8754, 0.1529, 0.5296], ["N", 0.3301, 0.6331, 0.693], ["Hf", 0.2795, 0.808, 0.6746], ["O", 0.7791, 0.0994, 0.9491], ["N", 0.2134, 0.8104, 0.4439], ["Al", 0.8443, 0.1448, 0.681], ["O", 0.1914, 0.4484, 0.7164], ["O", 0.9224, 0.0432, 0.7698], ["Al", 0.1955, 0.5712, 0.6188], ["O", 0.5367, 0.7406, 0.9858], ["O", 0.4885, 0.0868, 0.62], ["O", 0.4067, 0.2775, 0.6048], ["Hf", 0.9516, 0.1828, 0.9221], ["O", 0.2572, 0.299, 0.236], ["Hf", 0.412, 0.6469, 0.8562], ["Hf", 0.8834, 0.8938, 0.8583], ["O", 0.0101, 0.2274, 0.3277]]}, "structure_after_r2scan": {"lattice_angstrom": [[11.329, 0.308, 0.05], [0.308, 11.243, 0.071], [0.05, 0.071, 11.306]], "sites_fractional": [["N", 0.1966, 0.9048, 0.06], ["Al", 0.6217, 0.817, 0.2868], ["N", 0.7688, 0.5663, 0.0334], ["O", 0.5108, 0.1782, 0.8537], ["Al", 0.2835, 0.5373, 0.1339], ["O", 0.2537, 0.1891, 0.0208], ["Hf", 0.0652, 0.7964, 0.043], ["Hf", 0.0235, 0.3819, 0.7215], ["Hf", 0.3903, 0.4453, 0.6726], ["O", 0.5216, 0.509, 0.5808], ["O", 0.741, 0.8107, 0.9149], ["Al", 0.8054, 0.8206, 0.5685], ["O", 0.8821, 0.2769, 0.7675], ["Hf", 0.3527, 0.8198, 0.0729], ["O", 0.0436, 0.6107, 0.0568], ["Hf", 0.5894, 0.2387, 0.2407], ["Al", 0.0391, 0.0747, 0.2824], ["Al", 0.283, 0.1544, 0.3132], ["N", 0.7671, 0.1701, 0.2575], ["Hf", 0.3771, 0.8692, 0.3996], ["N", 0.7418, 0.8369, 0.1676], ["N", 0.9284, 0.909, 0.0338], ["O", 0.8682, 0.6197, 0.2746], ["O", 0.9558, 0.5439, 0.8015], ["O", 0.3689, 0.0583, 0.415], ["Hf", 0.5509, 0.6793, 0.5715], ["O", 0.8511, 0.3303, 0.0128], ["O", 0.9649, 0.4394, 0.1687], ["Hf", 0.8781, 0.8054, 0.2964], ["O", 0.7002, 0.1437, 0.7276], ["O", 0.4576, 0.2985, 0.3698], ["Hf", 0.061, 0.2211, 0.4976], ["N", 0.1788, 0.5515, 0.2696], ["O", 0.911, 0.9838, 0.2811], ["O", 0.0503, 0.7537, 0.2375], ["O", 0.1852, 0.0703, 0.2277], ["O", 0.0291, 0.7779, 0.8662], ["Al", 0.7493, 0.5517, 0.1995], ["Hf", 0.7702, 0.0633, 0.4146], ["N", 0.9842, 0.1364, 0.1069], ["O", 0.2816, 0.5054, 0.51], ["Al", 0.4622, 0.1726, 0.4843], ["Al", 0.0827, 0.8967, 0.5076], ["O", 0.4144, 0.1471, 0.2037], ["Al", 0.6666, 0.182, 0.8744], ["Al", 0.9856, 0.6884, 0.7479], ["Hf", 0.8985, 0.2767, 0.1935], ["O", 0.5596, 0.9467, 0.7989], ["O", 0.1364, 0.9368, 0.6561], ["O", 0.9994, 0.3797, 0.5486], ["O", 0.3375, 0.3072, 0.8254], ["Al", 0.195, 0.7133, 0.3132], ["O", 0.8714, 0.7925, 0.7096], ["O", 0.7176, 0.7012, 0.5543], ["Al", 0.6947, 0.727, 0.0504], ["Al", 0.1561, 0.0702, 0.0608], ["O", 0.0998, 0.1962, 0.6757], ["O", 0.2764, 0.4142, 0.0368], ["O", 0.223, 0.2511, 0.4394], ["O", 0.4965, 0.9091, 0.2331], ["Al", 0.7131, 0.4137, 0.0237], ["Al", 0.2167, 0.3189, 0.9296], ["O", 0.5608, 0.6969, 0.757], ["Al", 0.0241, 0.5737, 0.2164], ["Al", 0.4062, 0.9711, 0.855], ["N", 0.5195, 0.7352, 0.3952], ["N", 0.059, 0.3406, 0.9085], ["O", 0.4291, 0.9765, 0.0085], ["O", 0.4684, 0.4739, 0.8391], ["Hf", 0.3003, 0.4102, 0.3637], ["O", 0.0737, 0.0385, 0.4377], ["Hf", 0.8024, 0.0234, 0.1215], ["O", 0.605, 0.1343, 0.4098], ["Al", 0.3417, 0.2732, 0.1145], ["Al", 0.6041, 0.8044, 0.8506], ["N", 0.344, 0.8258, 0.841], ["O", 0.6984, 0.3977, 0.189], ["O", 0.4074, 0.5073, 0.2397], ["O", 0.3179, 0.647, 0.0221], ["O", 0.0943, 0.6913, 0.6393], ["Al", 0.6174, 0.0262, 0.676], ["O", 0.7309, 0.9626, 0.5913], ["Al", 0.4916, 0.029, 0.1343], ["Al", 0.1472, 0.0633, 0.7508], ["O", 0.6452, 0.3327, 0.9169], ["Al", 0.4818, 0.3319, 0.9156], ["N", 0.3363, 0.7499, 0.2417], ["Al", 0.4032, 0.1839, 0.7293], ["O", 0.6232, 0.0953, 0.1173], ["O", 0.9365, 0.8375, 0.4764], ["O", 0.6174, 0.6512, 0.2051], ["O", 0.1046, 0.0788, 0.9019], ["Al", 0.4685, 0.6442, 0.2735], ["O", 0.7277, 0.8837, 0.3857], ["O", 0.3086, 0.0675, 0.7702], ["Hf", 0.9522, 0.4855, 0.9814], ["O", 0.4204, 0.8376, 0.5792], ["O", 0.4863, 0.314, 0.0752], ["O", 0.8696, 0.1531, 0.5294], ["N", 0.3246, 0.6297, 0.7028], ["Hf", 0.2771, 0.807, 0.6753], ["O", 0.7829, 0.0982, 0.9484], ["N", 0.2113, 0.8066, 0.4474], ["Al", 0.8478, 0.1534, 0.682], ["O", 0.1843, 0.4464, 0.7061], ["O", 0.9297, 0.0482, 0.7706], ["Al", 0.1953, 0.5749, 0.6197], ["O", 0.5419, 0.7434, 0.9851], ["O", 0.4904, 0.0896, 0.6201], ["O", 0.4025, 0.2818, 0.6017], ["Hf", 0.9547, 0.1856, 0.9214], ["O", 0.253, 0.3002, 0.2368], ["Hf", 0.4147, 0.6494, 0.8602], ["Hf", 0.8847, 0.9006, 0.8612], ["O", 0.0013, 0.2271, 0.3266]]}, "run_times": ["r²SCAN and HSE06 on the channel's crystal in our DFT code (4 atoms): 11 s on 16 vCPUs (Intel Xeon).", "melt, quench and vibrations of the glass with PET-MAD, 6 runs (115 atoms): 997 to 3,422 s each on 4 vCPUs (AMD EPYC, Intel Xeon).", "r²SCAN relaxation of the glass in our DFT code, 6 runs (115 atoms): 173 to 514 s each on 16 vCPUs (AMD EPYC, Intel Xeon).", "levels of the glass in our DFT code, once with HSE06 and twice with dielectric-dependent PBE0, 6 runs (115 atoms): 279 to 672 s each on 16 vCPUs (AMD EPYC, Intel Xeon).", "melt and quench of the insulator on the channel with PET-MAD, 10 runs (296 atoms): 812 to 3,243 s each on 16 vCPUs (AMD EPYC, Intel Xeon).", "r²SCAN relaxation of the stack in our DFT code, 10 runs (386 atoms): 370 to 688 s each on 16 vCPUs (AMD EPYC, Intel Xeon)."]}